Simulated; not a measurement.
{"formula": "Bi3P", "space_group": "R3m", "property": "relaxed structure and formation energy", "method": {"name": "r²SCAN+rVV10", "program": "dft", "known_error": "On layered crystals in our tests, it missed measured formation enthalpies by 0.08 eV per atom and volumes by 1.9% on average. Its competing phases and elements may have used any of our builds. Put on one zero, their energies agreed within 0.13 meV per atom in nine of ten, but about one magnetic run in fifty ended in another state."}, "notes": ["A learned potential took the relaxation's first steps, and DFT finished it. No distortion of lower symmetry was looked for, except any that an order of spins or orbitals brings, so the crystal may be unstable against one.", "The values with spin–orbit coupling rest on a further run, with no atom moved. All the others leave it out. In our tests on four compounds of Pb, formation energies lay 0.12 eV per atom below measured enthalpies on average without the coupling, and 0.03 below with it.", "The hull is built from a list of measured and predicted phases of these elements, in the same method. Most of those were relaxed by a learned potential and then loosely by DFT, which in a few left the potential's cell as it was.", "Without spin–orbit coupling, which lowers free atoms of Tl, Pb, Bi and Po, the cohesive energy is too high.", "The states at the Fermi level are averaged over about 0.1 eV.", "A label such as Bi1 counts that element's sites, in the structure's order.", "Our list of phases has no other structure of this formula, so none was compared."], "values": {"formation_energy_eV_per_atom": 0.099, "energy_above_hull_meV_per_atom": 99, "cohesive_energy_eV_per_atom": 2.7, "band_gap_eV": 0.0, "states_at_fermi_level_per_eV_per_atom": 0.09, "unenhanced_sommerfeld_coefficient_mJ_per_K2_per_mol_of_atoms": 0.22, "density_g_per_cm3": 9.0, "volume_Å3_per_atom": 30.36, "magnetic_order": "none", "formation_energy_with_spin_orbit_eV_per_atom": 0.132, "band_gap_with_spin_orbit_eV": 0.0, "states_at_fermi_level_with_spin_orbit_per_eV_per_atom": 0.11, "dimensions_of_bonding": 2, "is_polar": true, "nearest_neighbours_Å": {"Bi–P": 2.78, "Bi–Bi": 3.02}, "neighbours": {"Bi1": "3 P at 2.78 Å and 3 Bi at 3.55 Å", "Bi2": "6 Bi (3 at 3.02 and 3 at 3.55 Å) [octahedron, uneven bonds, angles 74 to 97°]", "Bi3": "3 Bi at 3.02 Å and 3 P at 3.24 Å", "P": "6 Bi (3 at 2.78 and 3 at 3.24 Å) [PBi₆ octahedron, uneven bonds, angles 83 to 100°]"}, "lowest_mixture_of_other_formulas": [{"formula": "Bi", "share_of_atoms": 0.75}, {"formula": "P", "share_of_atoms": 0.25}], "energy_above_that_mixture_meV_per_atom": 99}, "structure": {"cell": {"a": 4.281, "c": 22.954}, "sites": [["Bi", "3a", 0, 0, 0], ["Bi", "3a", 0, 0, 0.2225], ["Bi", "3a", 0, 0, 0.4802], ["P", "3a", 0, 0, 0.7225]], "relaxed_in": "r²SCAN+rVV10", "before_relaxation": {"source": "a guess, made by putting other elements into another crystal's structure, and relaxing or resizing it with learned potentials", "space_group": "R3m", "cell": {"a": 4.204, "c": 25.215}, "sites": [["Bi", "3a", 0, 0, 0], ["Bi", "3a", 0, 0, 0.2123], ["Bi", "3a", 0, 0, 0.4754], ["P", "3a", 0, 0, 0.7203]]}}, "notes_on_the_results": {"notes": ["Through their 3 P, Bi1 and Bi3 each share edges with 3 Bi, and corners with 9 Bi (Bi–P–Bi 83 to 167°).", "The strongest bonds, judged by their lengths, form layers, and the shortest contact between those is Bi–Bi at 3.55 Å.", "The formation energy is relative to rhombohedral Bi and black P (measured enthalpies usually start from red P or else from white P, which lies higher).", "No moments survive from a start with parallel spins.", "It has no gap, as the valence and conduction bands overlap, by at least 0.35 eV.", "With spin–orbit coupling it has no gap, as the valence and conduction bands overlap by at least 0.50 eV. Without it there is none, as they overlap by at least 0.35 eV. The two overlaps come from different k-points, so a change in them needn't all be the coupling's."]}, "run_times": {"relaxation_and_ground_state": ["The learned potential PET-MAD, first guess at the structure, which DFT may not use (4 atoms): 9 s on 4 vCPUs (AMD EPYC).", "r²SCAN+rVV10 single point, 3 runs (4 atoms): from 7 s (100 k-points, spin-polarised) to 10 s (256 k-points, spin-polarised, light settings) on 4 vCPUs (AMD EPYC), summing to 24 s.", "r²SCAN+rVV10 relaxation, 2 runs (4 atoms, 392 k-points): 11 s (2 steps) and 25 s (10 steps) on 4 vCPUs (AMD EPYC).", "r²SCAN+rVV10 relaxation (4 atoms, 2,048 k-points, 7 steps): 17 s on 16 vCPUs (AMD EPYC).", "r²SCAN+rVV10 single point with band energies, 3 runs (4 atoms, 400 k-points): from 9 s (bands at 15 k-points) to 20 s (bands at 229 k-points) on 4 vCPUs (AMD EPYC), summing to 41 s.", "r²SCAN+rVV10 single point with band energies (4 atoms, 400 k-points, bands at 664 k-points): 11 s on 16 vCPUs (AMD EPYC).", "r²SCAN+rVV10 single point with density of states (4 atoms, 1,323 k-points): 9 s on 16 vCPUs (AMD EPYC).", "r²SCAN+rVV10+SOC single point with density of states (4 atoms, 1,323 k-points): 21 s on 16 vCPUs (AMD EPYC).", "r²SCAN+rVV10+SOC single point with band energies (4 atoms, 1,323 k-points, bands at 11 k-points): 14 s on 16 vCPUs (AMD EPYC).", "Together these used 27 vCPU-minutes."]}}